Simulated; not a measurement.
{"formula": "MnCu3", "space_group": "P6_3/mmc", "property": "magnetic moments under pressure", "method": {"name": "r²SCAN, from cells of slightly less and more volume with the shape and atoms relaxed, at 0 K", "program": "dft", "known_error": "In our tests of r²SCAN on three strongly magnetic metals, the net moment's fall with pressure was within 12% of the measured one in two of them, but three times too small in YFe₂, and in 29 crystals whose d ln m/d ln V was 1 or more, another meta-GGA found no magnetic order in half, and typically differed by a factor of two in the rest."}, "notes": ["The remaining notes are on the crystal's structure and ground state.", "r²SCAN can give a metal moments that are too large, or that the real one lacks, and can choose the wrong order."], "caution": "The crystal's structure or ground state is in some doubt; see the notes after the results.", "values": {"log_moment_slope_with_log_volume": 0.34, "hydrostatic_bulk_modulus_GPa": 136}, "structure": {"cell": {"a": 5.192, "c": 4.228}, "sites": [["Mn", "2c", "1/3", "2/3", 0.25], ["Cu", "6h", 0.8363, 0.6726, 0.25]], "relaxed_in": "r²SCAN", "starting_structure": "a calculated one from the Materials Project"}, "ground_state": {"method": "r²SCAN", "program": "dft", "energy_above_hull_meV_per_atom": 35, "magnetic_order": "antiferromagnetic"}, "notes_on_the_results": {"notes": ["With 2% less and more volume (steps of 0.02 in ln V), and the shape and atoms relaxed, in the same magnetic order, the pressure changes by +2.85 and −2.58 GPa, which is a bulk modulus of 136 GPa. Each 1% of volume changes a by 0.34% and c by 0.33%.", "The integral of the spin density's size, which is 1.15 μB per atom, changes by −0.70% when squeezed and by +0.67% when stretched, so d ln m/d ln V is 0.34.", "The remaining notes are on the crystal's structure and ground state.", "In its magnetic order, a distortion strains the crystal by up to 0.2% and shifts atoms by up to 0.03 Å, which is averaged out in the structure that is given."]}, "run_times": {"this_property": ["r²SCAN relaxation in a fixed cell, 8 runs (32 atoms, 240 k-points, spin-polarised): from 80 s (1 step) to 2.7 min (4 steps) on 16 vCPUs, summing to 18 min."]}}